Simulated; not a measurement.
{"fragment": "O", "formula": "O", "covered_by": "PF3*, 4 in the cell, or 3.6 a nm²", "face": "Mo(110)", "about": "Part of a network of reactions for the thermal atomic layer deposition of Mo on itself. The slab was cut from the crystal at rev-vdW-DF2's lattice (a = 3.149 Å), and is 6.7 Å thick, with its lowest 50% of atoms held. In rev-vdW-DF2's tests of this slab with Cl, CO and an adatom, a finer k-mesh than the energies' moved an energy of adsorption by up to 0.03 eV (1.5%), a wider cell (where the site was the same) by 0.02 eV (0.8%), and more held layers by 0.02 eV (0.9%), where the percentages are of those energies' mean size. ", "method": "Plane-wave PAW DFT in our DFT code. rev-vdW-DF2 made the structures and vibrations, from starts that learned potentials proposed, and r²SCAN+rVV10, optB88-vdW and RPBE are single points on those structures. optB88-vdW is close kin to rev-vdW-DF2, so their agreement shows little. RPBE has no dispersion, so it binds large fragments too weakly, to the slab and to each other. A star marks what is adsorbed. Energies are electronic, with no zero-point energy unless they say so. PET-MAD ran with D3 dispersion. The slab is Mo64, with its lowest 32 atoms held, in a cell of 1.12 nm² by 22.5 Å, with a dipole correction. Its k-mesh is 2×2 shifted for structures and 3×3 for energies, which are extrapolated from a Gaussian smearing of 0.2 eV. Each energy had a search for lower electronic states. rev-vdW-DF2's also tested for a magnet, and the other methods have spin only where it found one. In a bond or a structure the slab's atoms are marked (s) and the layer's (l), and z is from the slab's highest atom under the layer alone. Atoms count as bonded within 1.22 times the sum of their covalent radii plus 0.1 Å, and hollows of different stacking aren't told apart. Wavenumbers are with the slab held still, so by the reduced mass the stretch of a bond to one of its atoms is too low, by up to about half where that atom is much the lighter. The layer is held still too, so the stretch of a heavy atom's bond to one of its light atoms can be several times too low. The layer's copies are spectators, and whatever the equation names is added to them. Every structure has that same count, which stay whole on the slab but are arranged anew, and its energy is taken against the layer alone, as its own search arranged it, which needn't be the lowest way. What is added can squeeze the spectators into the rest of a small cell, which can cost more than on a wide face at this coverage. Only a metal atom that is added, bare or in a complex, may bond to spectators, and not if one of its ligands is their like. Any other bond to one counts as another species, and so as another step. Whether such a layer would form, or last at a process's temperature, isn't tested here.", "the_layer_alone_in_rev-vdW-DF2": {"copies_by_their_bonds": {"P to 2 Mo": 4}}, "known_errors": ["Against 9 binding energies of H, O and small molecules on Ru, Rh and Ir, derived from measurements, the mean absolute error was 0.33 eV (29% of the mean size) in rev-vdW-DF2, 0.49 (43%) in r²SCAN+rVV10, 0.33 (29%) in optB88-vdW and 0.29 (25%) in RPBE. In rev-vdW-DF2, all of them were too strong. RPBE's error is mostly that of NH₃ and two alkanes, which it binds too weakly or not at all. In rev-vdW-DF2, 7 differences between them of over 0.2 eV (0.61 on average) were 25% off, and 100% had the right sign. So rev-vdW-DF2 missed our pass mark (0.2 eV and 25%, with differences under 50% off and 85% right in sign). Trends between faces are barely tested. No measured case had a halogen, a precursor or a large ligand, or was on Mo or a compound.", "That check is of clean faces. Among spectators only two values were checked, water's binding among O on Ru and CO's barrier to burning among O on Rh (with 0.44 of a layer, against the measured 0.5), and the mean absolute error was 0.18 eV (20% of the mean size) in rev-vdW-DF2, 0.33 (37%) in r²SCAN+rVV10, 0.18 (21%) in optB88-vdW and 0.27 (30%) in RPBE. These are too few for a pass.", "A lower arrangement may exist. A fragment that is no step's reactant has seldom had such a start.", "Of 161 random states and tops on covered faces, a search twice as long from another seed found one lower by over 0.1 eV for 29 (18%), by 1.12 eV at most, and only a higher one for 25. It found one for 1 of the 2 that had none.", "In 14 random cases with no spin in the narrower cells, VASP's r²SCAN+rVV10 gave the saddles' heights over their two ends within 0.008 eV of this program's on average (1.0% of their mean size), and 0.04 eV at worst."], "search": "The learned potential PET-MAD relaxed 72 starts, and then 32 changes to the lowest. Some were set aside, as it bonded to a spectator (6 starts). Another learned potential relaxed the lowest again. DFT relaxed 5 of the proposed structures.", "reaction": "H2O(g) → O* + H2(g)", "its_energy_eV": {"covered": {"rev-vdW-DF2": -1.83, "r²SCAN+rVV10": -1.88, "optB88-vdW": -1.9, "RPBE": -1.46, "range": "0.44 eV, 25% of their mean size (0.07 eV without RPBE)", "signs": "agree"}, "clean": {"rev-vdW-DF2": -1.82, "r²SCAN+rVV10": -1.92, "optB88-vdW": -1.91, "RPBE": -1.41}}, "rise_from_the_clean_face_eV": {"rev-vdW-DF2": -0.01, "r²SCAN+rVV10": 0.03, "optB88-vdW": 0.01, "RPBE": -0.06, "range": "0.09 eV, of values near zero (0.04 eV without RPBE)", "signs": "too near zero to tell"}, "in_rev-vdW-DF2": {"bonded": "O to 3 Mo", "bonded_on_the_clean_face": "O to 3 Mo", "bonds_to_the_slab_Å": {"O1–Mo(s)": [2.03, 2.04, 2.06]}, "bader_charge_e": -1.06, "work_function_eV": {"the_layer_alone": 5.43, "with_it": 5.62}, "wavenumbers_cm-1": "316 366 496", "to_the_nearest_spectators_Å": ["O1–F(l) 3.04", "O1–P(l) 4.14", "O1–F(l) 4.21"], "structure_Å": "O1 0.00 0.00 1.17; Mo(s) 0.41 1.64 0.04; Mo(s) 1.37 -0.95 -0.03; Mo(s) -1.42 -0.88 -0.01; F(l) -1.94 2.00 2.37; P(l) 3.57 -1.84 2.15; F(l) 3.55 1.82 2.53"}, "run_times": ["a search for a fragment's layers with the learned potential PET-MAD (100 atoms): 1,724 s on 16 vCPUs (AMD EPYC).", "anneals by molecular dynamics, and relaxations with a learned potential, and not DFT (80 atoms): 136 s on one shared H100.", "relaxations with a learned potential, and not DFT, 2 runs (80 to 81 atoms): 1 to 2 s each on one shared H100.", "rev-vdW-DF2 relaxation of a slab in our DFT code, 9 runs (80 to 81 atoms): 126 to 292 s each on 16 vCPUs (AMD EPYC, Intel Xeon).", "rev-vdW-DF2 single point on a slab in our DFT code, with a search for lower electronic states, 3 runs (80 to 81 atoms): 33 to 449 s each on 16 vCPUs (AMD EPYC, Intel Xeon).", "a search for a fragment's poses with the learned potential PET-MAD (65 atoms): 39 s on 16 vCPUs (AMD EPYC).", "a search for a fragment's poses among spectators with the learned potential PET-MAD (81 atoms): 282 s on 16 vCPUs (Intel Xeon).", "r²SCAN+rVV10 single point on a slab in our DFT code, with a search for lower electronic states, 2 runs (80 to 81 atoms): 118 to 173 s each on 16 vCPUs (AMD EPYC).", "optB88-vdW single point on a slab in our DFT code, with a search for lower electronic states, 2 runs (80 to 81 atoms): 39 to 115 s each on 16 vCPUs (AMD EPYC, Intel Xeon).", "RPBE single point on a slab in our DFT code, with a search for lower electronic states, 2 runs (80 to 81 atoms): 34 to 45 s each on 16 vCPUs (AMD EPYC).", "rev-vdW-DF2 force constants of an adsorbate by finite differences in our DFT code (81 atoms): 96 s on 16 vCPUs (AMD EPYC)."]}